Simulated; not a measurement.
{"formula": "NaLa2(CO3)3F", "space_group": "P-6m2", "property": "infrared spectrum", "method": {"name": "r²SCAN, from the harmonic vibrations at Γ and the Born charges", "program": "dft", "known_error": "In our tests of r²SCAN on 200 measured infrared and Raman lines of 41 crystals, half of the frequencies were within 1.6% and nine in ten within 7%, soft ones worst, but no intensity was compared with a measurement."}, "notes": ["By symmetry, the optical modes are 5A1′ + 6E″, seen in Raman spectra alone; 7A2″, seen in infrared spectra alone; 9E′, seen in both Raman and infrared spectra; and A1″ + 2A2′, seen in neither.", "Only a few kinds of bond are examined in naming a mode's motion, so it may also stretch others.", "The lines are at their harmonic, transverse frequencies. Stability away from Γ wasn't calculated. Intensities are areas, averaged over directions and for a mole of the formula as it's written. A relative one has the largest as 100, and is null where symmetry forbids the line. Brackets give the direction of the field that is absorbed. Only the main shares of the kinetic energy are given.", "The remaining notes are on the crystal's structure and ground state.", "The gap in r²SCAN is typically 20 to 30% too narrow, by our tests."], "values": {"infrared_active_lines": 16, "strongest_line_cm-1": 1381, "its_intensity_km_per_mol": 5821, "total_intensity_km_per_mol": 12205, "highest_polar_longitudinal_frequency_cm-1": 1568, "lines": [{"frequency_cm-1": 68, "symmetry": "A2′", "relative_intensity": null, "raman_active": false, "kinetic_energy": "O 100%", "motion": "turns CO₃ groups"}, {"frequency_cm-1": 75, "symmetry": "E″", "relative_intensity": null, "raman_active": true, "kinetic_energy": "La 76%, O 19%"}, {"frequency_cm-1": 135, "symmetry": "E′ (⊥ c)", "relative_intensity": 3, "raman_active": true, "kinetic_energy": "F 51%, Na 47%"}, {"frequency_cm-1": 140, "symmetry": "E′ (⊥ c)", "relative_intensity": 0, "raman_active": true, "kinetic_energy": "O 61%, F 18%", "motion": "shifts CO₃ groups"}, {"frequency_cm-1": 163, "symmetry": "A1′", "relative_intensity": null, "raman_active": true, "kinetic_energy": "La 51%, O 39%"}, {"frequency_cm-1": 171, "symmetry": "A2″ (∥ c)", "relative_intensity": 5, "raman_active": false, "kinetic_energy": "O 44%, La 38%", "motion": "shifts CO₃ groups"}, {"frequency_cm-1": 176, "symmetry": "E′ (⊥ c)", "relative_intensity": 17, "raman_active": true, "kinetic_energy": "La 40%, O 34%"}, {"frequency_cm-1": 177, "symmetry": "E″", "relative_intensity": null, "raman_active": true, "kinetic_energy": "O 94%", "motion": "turns CO₃ groups"}, {"frequency_cm-1": 194, "symmetry": "E″", "relative_intensity": null, "raman_active": true, "kinetic_energy": "O 68%, La 19%", "motion": "shifts CO₃ groups"}, {"frequency_cm-1": 208, "symmetry": "E′ (⊥ c)", "relative_intensity": 5, "raman_active": true, "kinetic_energy": "O 75%"}, {"frequency_cm-1": 211, "symmetry": "A1″", "relative_intensity": null, "raman_active": false, "kinetic_energy": "O 100%", "motion": "turns CO₃ groups"}, {"frequency_cm-1": 213, "symmetry": "A2′", "relative_intensity": null, "raman_active": false, "kinetic_energy": "O 100%", "motion": "turns CO₃ groups"}, {"frequency_cm-1": 227, "symmetry": "A2″ (∥ c)", "relative_intensity": 5, "raman_active": false, "kinetic_energy": "Na 70%, O 23%"}, {"frequency_cm-1": 232, "symmetry": "E′ (⊥ c)", "relative_intensity": 5, "raman_active": true, "kinetic_energy": "O 64%, Na 22%"}, {"frequency_cm-1": 257, "symmetry": "A1′", "relative_intensity": null, "raman_active": true, "kinetic_energy": "La 49%, O 38%"}, {"frequency_cm-1": 263, "symmetry": "E″", "relative_intensity": null, "raman_active": true, "kinetic_energy": "O 100%", "motion": "turns CO₃ groups"}, {"frequency_cm-1": 278, "symmetry": "A2″ (∥ c)", "relative_intensity": 3, "raman_active": false, "kinetic_energy": "O 48%, Na 17%, C 16%", "motion": "shifts CO₃ groups"}, {"frequency_cm-1": 389, "symmetry": "A2″ (∥ c)", "relative_intensity": 4, "raman_active": false, "kinetic_energy": "F 82%", "motion": "stretches La–F"}, {"frequency_cm-1": 666, "symmetry": "E′ (⊥ c)", "relative_intensity": 0, "raman_active": true, "kinetic_energy": "O 91%", "motion": "bends CO₃ groups"}, {"frequency_cm-1": 712, "symmetry": "E″", "relative_intensity": null, "raman_active": true, "kinetic_energy": "O 93%", "motion": "bends CO₃ groups"}, {"frequency_cm-1": 713, "symmetry": "E′ (⊥ c)", "relative_intensity": 5, "raman_active": true, "kinetic_energy": "O 93%", "motion": "bends CO₃ groups"}, {"frequency_cm-1": 845, "symmetry": "A2″ (∥ c)", "relative_intensity": 2, "raman_active": false, "kinetic_energy": "C 78%, O 22%", "motion": "bends CO₃ groups"}, {"frequency_cm-1": 860, "symmetry": "A1′", "relative_intensity": null, "raman_active": true, "kinetic_energy": "C 77%, O 23%", "motion": "bends CO₃ groups"}, {"frequency_cm-1": 873, "symmetry": "A2″ (∥ c)", "relative_intensity": 1, "raman_active": false, "kinetic_energy": "C 76%, O 24%", "motion": "bends CO₃ groups"}, {"frequency_cm-1": 1097, "symmetry": "A2″ (∥ c)", "relative_intensity": 0, "raman_active": false, "kinetic_energy": "O 100%", "motion": "stretches C–O symmetrically"}, {"frequency_cm-1": 1097, "symmetry": "A1′", "relative_intensity": null, "raman_active": true, "kinetic_energy": "O 100%", "motion": "stretches C–O symmetrically"}, {"frequency_cm-1": 1113, "symmetry": "A1′", "relative_intensity": null, "raman_active": true, "kinetic_energy": "O 100%", "motion": "stretches C–O symmetrically"}, {"frequency_cm-1": 1381, "symmetry": "E′ (⊥ c)", "relative_intensity": 100, "raman_active": true, "kinetic_energy": "C 75%, O 25%", "motion": "stretches C–O antisymmetrically"}, {"frequency_cm-1": 1472, "symmetry": "E″", "relative_intensity": null, "raman_active": true, "kinetic_energy": "C 73%, O 27%", "motion": "stretches C–O antisymmetrically"}, {"frequency_cm-1": 1488, "symmetry": "E′ (⊥ c)", "relative_intensity": 55, "raman_active": true, "kinetic_energy": "C 73%, O 27%", "motion": "stretches C–O antisymmetrically"}]}, "structure": {"cell": {"a": 5.099, "c": 8.657}, "sites": [["Na", "1a", 0, 0, 0], ["La", "2h", "1/3", "2/3", 0.2749], ["C", "1b", 0, 0, 0.5], ["C", "2i", "2/3", "1/3", 0.1938], ["O", "3k", 0.1456, 0.8544, 0.5], ["O", "6n", 0.8119, 0.1881, 0.1964], ["F", "1c", "1/3", "2/3", 0]], "relaxed_in": "r²SCAN", "starting_structure": "a calculated one from the Open Quantum Materials Database"}, "ground_state": {"method": "r²SCAN", "program": "dft", "energy_above_hull_meV_per_atom": 0, "magnetic_order": "none"}, "notes_on_the_results": {"notes": ["The Born charges, as means over directions and each element's atoms, are 1.21 for Na, 4.20 for La, 2.25 for C, −1.66 for O and −1.44 for F. A line's dipole needn't follow from the mean Born charges, since their principal values run from 0.19 to 4.04 for C, from −3.36 to −0.68 for O and from −2.65 to −0.84 for F."]}, "run_times": {"this_property": ["r²SCAN DFPT Γ-point phonons, permittivity and Born charges with their ground state (16 atoms, 75 k-points, further k-points of its own for the field's response): 32 s on 16 vCPUs (AMD EPYC)."]}}